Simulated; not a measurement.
{"material": "amorphous Si₀.₉Ho₀.₁O₁.₉₅ on Si", "family": "amorphous insulators on silicon, germanium and other cubic channels", "design": {"channel": "Si", "host": "Si", "guest": "Ho", "share": 0.1, "nitrogen": 0}, "what": "one periodic stack of amorphous Si₀.₉Ho₀.₁O₁.₉₅ and Si(001), with two interfaces", "formula": "Ho4O98Si126", "method": "A stack is periodic, with two abrupt interfaces on Si(001), and has no native oxide, interlayer, hydrogen or fixed charge. The insulator has just enough extra anions to take the electrons of the faces' cut bonds. The insulator was melted and quenched between the faces by the learned potential PET-MAD, with every mass set to 25 u, under restraints that keep the channel whole, its back bonds free of anions, the anions apart and the film unpolarised. Then r²SCAN relaxed it for up to about eight steps at one k-point, with the channel's inner planes held, and lined up the two sides by the potentials at their atoms. The insulator's edges are medians over 6 cells of the glass alone, which PET-MAD quenched and r²SCAN relaxed. They are from PBE0 with 1/ε∞ of exact exchange, in one snapshot of PET-MAD's zero-point and 300 K vibrations. The channel's edges are HSE06's at r²SCAN's lattice, with the valence edge raised as spin–orbit coupling raises r²SCAN's. The code is our DFT code, but for the channel's lattice and spin–orbit shift and the glass's ε∞, which are VASP's.", "check_against_measurements": {"summary": "This method failed its check, against internal photoemission from one group on 12 channels and photoemission from seven groups on silicon. Between channels, a change in the insulator's conduction edge over the channel's valence edge was 0.68 eV off (root mean square), where 0.5 was allowed and predicting no change gives 0.70. A change of insulator was 0.69 eV off for electrons, against 0.64, and 0.87 for holes, against 0.92. Without silica, both were about twice as far off as predicting no change. Against internal photoemission, the conduction edges of insulators other than silica lay 0.5 eV too low on silicon, on average, and 0.5 eV too high on germanium. Barriers for holes were 0.7 eV too high on average, and Al₂O₃'s and HfO₂'s on silicon 0.9 to 2.3 eV too high. Nine of the alloy channels weren't compared, SiGe among them. The channel's gap, which the barrier for electrons subtracts, is unchecked, as are the density, the permittivity and the bonds.", "properties": {}}, "known_limit": "Where our DFT code holds a lanthanide's 4f shell in the core, it uses pslibrary's PAW files with an added f projector. That projector was set by agreement with VASP, so a repeat in VASP isn't wholly independent.", "caveats": ["The potential feels no long-range field, and it sets where the ions near the interface end up, and so the interface's dipole. Melting eight pairs again in r²SCAN moved their mean barriers by up to 0.7 eV, and the standard errors leave that out.", "A stack has a gap if r²SCAN gives it over 0.3 eV at its one k-point. The others are averaged in, and the mean is unsound if they are the majority.", "The learned potential treated Ho as Y. DFT has Ho with its 4f shell in the core, so the edges leave out any 4f levels.", "By our own rule, a cell is partly crystallised if its cations' strongest Bragg peak is over half a perfect crystal's. Glassy ones have 0.15 to 0.4 of it, and some lie between.", "The hybrid's gaps of these glasses can miss those of real films by about 2 eV either way. Silica's is 9.9 eV against a measured 8.9 (Afanas'ev and Stesmans, 2000)."], "against_photoemission": "This very pair wasn't compared. In the check's SiO₂ on Si, the insulator's conduction edge over the channel's valence edge is 0.11 eV below the median of 3 series of measurements (whose values span 0.2 eV), and the barrier for holes is 1.13 eV above the median of 5 series of measurements (whose values span 0.5 eV). This design may miss by another amount.", "this_stack": {"electron_barrier_ev": 4.28, "hole_barrier_ev": 3.303, "r2scan_gap_at_one_k_point_ev": 0.092}, "mean_of_all_stacks": {"electron_barrier_ev": 2.979, "hole_barrier_ev": 4.605, "percent_with_a_gap": 50.0}, "partly_crystallised": false, "strongest_bragg_peak_of_the_cations": 0.168, "mean_atom_of_the_channel_faces": {"bonds_to_insulator_anions": 2.0, "bonds_to_insulator_cations": 0.0, "bonds_along_the_face": 0.0, "share_with_under_four_bonds": 0.0}, "largest_force_left_ev_angstrom": 0.032, "quench_ps": 13.8, "structure_from_learned_potential": {"lattice_angstrom": [[10.88, 0.0, 0.0], [0.0, 10.88, 0.0], [0.0, 0.0, 32.143]], "sites_fractional": [["Si", 0.0172, 0.0263, 0.4228], ["Si", 0.2185, 0.2367, 0.4219], ["Si", 0.0305, 0.5315, 0.4226], ["Si", 0.2332, 0.7435, 0.4223], ["Si", 0.5308, 0.0106, 0.421], ["Si", 0.7363, 0.2222, 0.425], ["Si", 0.5295, 0.5257, 0.4196], ["Si", 0.7269, 0.7379, 0.4219], ["Si", 0.1215, 0.3796, 0.379], ["Si", 0.3746, 0.1251, 0.385], ["Si", 0.1233, 0.881, 0.3808], ["Si", 0.3784, 0.6321, 0.3812], ["Si", 0.6352, 0.3737, 0.3819], ["Si", 0.8743, 0.1254, 0.3791], ["Si", 0.6289, 0.8752, 0.3763], ["Si", 0.8776, 0.6304, 0.3825], ["Si", 0.9979, 0.2526, 0.3377], ["Si", 0.2536, 0.0027, 0.3395], ["Si", 0.999, 0.7542, 0.3389], ["Si", 0.2539, 0.5026, 0.3389], ["Si", 0.4996, 0.2518, 0.3407], ["Si", 0.7545, 0.0006, 0.3366], ["Si", 0.499, 0.752, 0.337], ["Si", 0.7561, 0.5008, 0.3393], ["Si", 0.125, 0.125, 0.2962], ["Si", 0.375, 0.375, 0.2962], ["Si", 0.125, 0.625, 0.2962], ["Si", 0.375, 0.875, 0.2962], ["Si", 0.625, 0.125, 0.2962], ["Si", 0.875, 0.375, 0.2962], ["Si", 0.625, 0.625, 0.2962], ["Si", 0.875, 0.875, 0.2962], ["Si", 0.0, 0.0, 0.2539], ["Si", 0.25, 0.25, 0.2539], ["Si", 0.0, 0.5, 0.2539], ["Si", 0.25, 0.75, 0.2539], ["Si", 0.5, 0.0, 0.2539], ["Si", 0.75, 0.25, 0.2539], ["Si", 0.5, 0.5, 0.2539], ["Si", 0.75, 0.75, 0.2539], ["Si", 0.125, 0.375, 0.2115], ["Si", 0.375, 0.125, 0.2115], ["Si", 0.125, 0.875, 0.2115], ["Si", 0.375, 0.625, 0.2115], ["Si", 0.625, 0.375, 0.2115], ["Si", 0.875, 0.125, 0.2115], ["Si", 0.625, 0.875, 0.2115], ["Si", 0.875, 0.625, 0.2115], ["Si", 0.0, 0.25, 0.1692], ["Si", 0.25, 0.0, 0.1692], ["Si", 0.0, 0.75, 0.1692], ["Si", 0.25, 0.5, 0.1692], ["Si", 0.5, 0.25, 0.1692], ["Si", 0.75, 0.0, 0.1692], ["Si", 0.5, 0.75, 0.1692], ["Si", 0.75, 0.5, 0.1692], ["Si", 0.125, 0.125, 0.1269], ["Si", 0.375, 0.375, 0.1269], ["Si", 0.125, 0.625, 0.1269], ["Si", 0.375, 0.875, 0.1269], ["Si", 0.625, 0.125, 0.1269], ["Si", 0.875, 0.375, 0.1269], ["Si", 0.625, 0.625, 0.1269], ["Si", 0.875, 0.875, 0.1269], ["Si", 0.9985, 0.9971, 0.0854], ["Si", 0.2517, 0.2468, 0.083], ["Si", 0.9972, 0.5005, 0.0847], ["Si", 0.2495, 0.7527, 0.0869], ["Si", 0.5062, 0.9881, 0.0824], ["Si", 0.7446, 0.2589, 0.0832], ["Si", 0.5018, 0.5015, 0.0816], ["Si", 0.7525, 0.7514, 0.0824], ["Si", 0.1112, 0.3675, 0.0428], ["Si", 0.3809, 0.1142, 0.0413], ["Si", 0.1271, 0.8715, 0.044], ["Si", 0.3687, 0.6333, 0.0433], ["Si", 0.626, 0.3819, 0.0343], ["Si", 0.8676, 0.1219, 0.0461], ["Si", 0.6263, 0.8596, 0.0348], ["Si", 0.8876, 0.6345, 0.0406], ["Si", 0.01, 0.2128, 0.0008], ["Si", 0.2272, 0.0124, 0.0011], ["Si", 0.0451, 0.7287, 0.996], ["Si", 0.2279, 0.5105, 0.0077], ["Si", 0.5182, 0.2166, 0.9969], ["Si", 0.7354, 0.021, 0.9994], ["Si", 0.485, 0.7344, 0.9893], ["Si", 0.768, 0.5197, 0.9958], ["O", 0.7731, 0.3657, 0.8965], ["Si", 0.9433, 0.5206, 0.5137], ["O", 0.1352, 0.6348, 0.434], ["Si", 0.4109, 0.0292, 0.6967], ["O", 0.8946, 0.8333, 0.5333], ["Si", 0.3441, 0.3423, 0.9363], ["O", 0.3392, 0.2124, 0.5601], ["Si", 0.2777, 0.6442, 0.6256], ["O", 0.5967, 0.2375, 0.8655], ["O", 0.8149, 0.1276, 0.8927], ["O", 0.1886, 0.4793, 0.8555], ["Si", 0.9886, 0.0433, 0.7564], ["Si", 0.7338, 0.9091, 0.6377], ["O", 0.7803, 0.1925, 0.5655], ["Si", 0.3739, 0.3774, 0.4882], ["Si", 0.4611, 0.5684, 0.912], ["Ho", 0.5017, 0.0849, 0.8423], ["O", 0.953, 0.5365, 0.6517], ["O", 0.132, 0.1267, 0.9985], ["Si", 0.8079, 0.5228, 0.641], ["O", 0.0357, 0.6741, 0.7659], ["O", 0.9651, 0.8029, 0.6967], ["Si", 0.5446, 0.2408, 0.6634], ["O", 0.9575, 0.9767, 0.467], ["Si", 0.8769, 0.4528, 0.9145], ["Si", 0.1922, 0.2023, 0.8055], ["O", 0.1955, 0.8348, 0.8847], ["Si", 0.1783, 0.9071, 0.5992], ["Si", 0.2793, 0.2478, 0.6644], ["O", 0.4512, 0.3591, 0.7493], ["O", 0.3547, 0.652, 0.8922], ["O", 0.4371, 0.9484, 0.654], ["Si", 0.6975, 0.0652, 0.5546], ["O", 0.9577, 0.4018, 0.5418], ["O", 0.3526, 0.019, 0.5099], ["O", 0.8641, 0.977, 0.6491], ["O", 0.3917, 0.9335, 0.7332], ["O", 0.8162, 0.2569, 0.4644], ["O", 0.5707, 0.7134, 0.7261], ["O", 0.2248, 0.2946, 0.9121], ["Si", 0.7071, 0.6536, 0.9149], ["O", 0.2518, 0.0299, 0.5929], ["Si", 0.7478, 0.168, 0.7866], ["O", 0.1676, 0.5609, 0.6018], ["O", 0.5844, 0.6207, 0.5417], ["O", 0.8384, 0.5952, 0.9003], ["O", 0.2777, 0.8254, 0.462], ["O", 0.1352, 0.6113, 0.9864], ["Si", 0.8482, 0.9072, 0.4933], ["Ho", 0.9394, 0.2253, 0.5177], ["O", 0.1033, 0.1066, 0.7801], ["O", 0.0286, 0.6397, 0.5241], ["O", 0.7991, 0.5635, 0.5168], ["O", 0.674, 0.266, 0.7581], ["Ho", 0.1691, 0.5794, 0.8004], ["O", 0.2976, 0.544, 0.7488], ["O", 0.186, 0.2418, 0.6253], ["O", 0.8653, 0.1235, 0.7591], ["Si", 0.0069, 0.7566, 0.5538], ["O", 0.762, 0.591, 0.5984], ["O", 0.0949, 0.167, 0.5511], ["O", 0.2975, 0.734, 0.8156], ["O", 0.5229, 0.7934, 0.5966], ["O", 0.5575, 0.0957, 0.5443], ["O", 0.604, 0.3553, 0.6878], ["O", 0.4339, 0.2382, 0.9555], ["O", 0.9829, 0.7163, 0.6016], ["Si", 0.429, 0.8175, 0.6341], ["O", 0.4522, 0.245, 0.4922], ["O", 0.334, 0.4619, 0.524], ["O", 0.6318, 0.1239, 0.9863], ["O", 0.7077, 0.6268, 0.9656], ["O", 0.0214, 0.9996, 0.9108], ["Si", 0.4251, 0.1426, 0.5272], ["O", 0.2997, 0.4275, 0.9745], ["O", 0.6269, 0.6324, 0.4354], ["O", 0.0904, 0.9209, 0.6382], ["Si", 0.9872, 0.9339, 0.6739], ["O", 0.4766, 0.6077, 0.9613], ["Si", 0.6922, 0.6311, 0.7253], ["O", 0.769, 0.0214, 0.5121], ["O", 0.2179, 0.3324, 0.7773], ["O", 0.8068, 0.2481, 0.8247], ["Si", 0.1338, 0.361, 0.8774], ["O", 0.4148, 0.7802, 0.5253], ["Si", 0.9038, 0.079, 0.928], ["Si", 0.3197, 0.7706, 0.8639], ["Si", 0.7412, 0.2429, 0.87], ["Si", 0.0584, 0.6185, 0.6315], ["O", 0.8261, 0.9903, 0.9602], ["Si", 0.3081, 0.3955, 0.7426], ["Si", 0.5974, 0.3735, 0.7382], ["O", 0.0279, 0.0359, 0.7072], ["O", 0.6652, 0.399, 0.5623], ["Si", 0.5408, 0.8806, 0.9098], ["O", 0.4127, 0.2784, 0.6449], ["O", 0.0394, 0.7952, 0.9505], ["O", 0.5959, 0.5825, 0.8914], ["O", 0.2514, 0.3569, 0.6974], ["O", 0.7105, 0.9667, 0.5906], ["O", 0.953, 0.2, 0.9541], ["O", 0.4995, 0.9171, 0.4596], ["Si", 0.7182, 0.3016, 0.596], ["O", 0.1657, 0.672, 0.6627], ["O", 0.4437, 0.8568, 0.8692], ["Si", 0.9407, 0.7688, 0.7463], ["O", 0.2554, 0.3236, 0.46], ["O", 0.669, 0.7965, 0.9082], ["O", 0.6261, 0.2149, 0.622], ["O", 0.2869, 0.8047, 0.6098], ["O", 0.4695, 0.8406, 0.9536], ["O", 0.1062, 0.2539, 0.8438], ["O", 0.5662, 0.02, 0.9042], ["Si", 0.1217, 0.8952, 0.9238], ["Si", 0.4712, 0.6928, 0.5618], ["O", 0.4647, 0.4505, 0.4553], ["O", 0.385, 0.6074, 0.5907], ["O", 0.4264, 0.4271, 0.9067], ["O", 0.5302, 0.1225, 0.6941], ["O", 0.2911, 0.1168, 0.6888], ["O", 0.9747, 0.4804, 0.4657], ["O", 0.1198, 0.8539, 0.5565], ["O", 0.6557, 0.5048, 0.7504], ["O", 0.7762, 0.8166, 0.4619], ["O", 0.8656, 0.4473, 0.9657], ["O", 0.3195, 0.1441, 0.8193], ["O", 0.011, 0.4104, 0.9014], ["O", 0.1124, 0.1362, 0.438], ["O", 0.7977, 0.3761, 0.6298], ["Ho", 0.3884, 0.7363, 0.7386], ["Si", 0.3856, 0.8843, 0.4912], ["O", 0.6544, 0.063, 0.8008], ["Si", 0.2103, 0.1704, 0.5812], ["O", 0.392, 0.6982, 0.663], ["O", 0.2287, 0.9524, 0.9544], ["O", 0.9553, 0.902, 0.7702], ["Si", 0.7031, 0.5429, 0.5548], ["O", 0.8039, 0.707, 0.7466], ["O", 0.6318, 0.1151, 0.434], ["O", 0.7325, 0.5826, 0.6787]]}, "structure_after_r2scan": {"lattice_angstrom": [[10.88, 0.0, 0.0], [0.0, 10.88, 0.0], [0.0, 0.0, 32.143]], "sites_fractional": [["Si", 0.0179, 0.0225, 0.4251], ["Si", 0.2183, 0.2341, 0.4243], ["Si", 0.0271, 0.5316, 0.4239], ["Si", 0.2319, 0.7402, 0.4236], ["Si", 0.5298, 0.0083, 0.4229], ["Si", 0.7378, 0.2172, 0.4272], ["Si", 0.5312, 0.5201, 0.4213], ["Si", 0.7246, 0.7351, 0.4233], ["Si", 0.1204, 0.3779, 0.3809], ["Si", 0.3743, 0.1238, 0.3861], ["Si", 0.1236, 0.8793, 0.3813], ["Si", 0.378, 0.6276, 0.3824], ["Si", 0.6375, 0.3696, 0.3822], ["Si", 0.8757, 0.1216, 0.38], ["Si", 0.627, 0.8728, 0.3774], ["Si", 0.8761, 0.6302, 0.3828], ["Si", 0.9977, 0.2518, 0.3388], ["Si", 0.2534, 0.0024, 0.3401], ["Si", 0.9984, 0.7535, 0.3393], ["Si", 0.2522, 0.5003, 0.3399], ["Si", 0.4995, 0.2504, 0.3414], ["Si", 0.753, 0.9989, 0.3377], ["Si", 0.4972, 0.7496, 0.338], ["Si", 0.755, 0.4999, 0.3398], ["Si", 0.125, 0.125, 0.2962], ["Si", 0.375, 0.375, 0.2962], ["Si", 0.125, 0.625, 0.2962], ["Si", 0.375, 0.875, 0.2962], ["Si", 0.625, 0.125, 0.2962], ["Si", 0.875, 0.375, 0.2962], ["Si", 0.625, 0.625, 0.2962], ["Si", 0.875, 0.875, 0.2962], ["Si", 0.0, 0.0, 0.2539], ["Si", 0.25, 0.25, 0.2539], ["Si", 0.0, 0.5, 0.2539], ["Si", 0.25, 0.75, 0.2539], ["Si", 0.5, 0.0, 0.2539], ["Si", 0.75, 0.25, 0.2539], ["Si", 0.5, 0.5, 0.2539], ["Si", 0.75, 0.75, 0.2539], ["Si", 0.125, 0.375, 0.2115], ["Si", 0.375, 0.125, 0.2115], ["Si", 0.125, 0.875, 0.2115], ["Si", 0.375, 0.625, 0.2115], ["Si", 0.625, 0.375, 0.2115], ["Si", 0.875, 0.125, 0.2115], ["Si", 0.625, 0.875, 0.2115], ["Si", 0.875, 0.625, 0.2115], ["Si", 0.0, 0.25, 0.1692], ["Si", 0.25, 0.0, 0.1692], ["Si", 0.0, 0.75, 0.1692], ["Si", 0.25, 0.5, 0.1692], ["Si", 0.5, 0.25, 0.1692], ["Si", 0.75, 0.0, 0.1692], ["Si", 0.5, 0.75, 0.1692], ["Si", 0.75, 0.5, 0.1692], ["Si", 0.125, 0.125, 0.1269], ["Si", 0.375, 0.375, 0.1269], ["Si", 0.125, 0.625, 0.1269], ["Si", 0.375, 0.875, 0.1269], ["Si", 0.625, 0.125, 0.1269], ["Si", 0.875, 0.375, 0.1269], ["Si", 0.625, 0.625, 0.1269], ["Si", 0.875, 0.875, 0.1269], ["Si", 0.9979, 0.9979, 0.0861], ["Si", 0.2506, 0.2471, 0.0836], ["Si", 0.9966, 0.5016, 0.0852], ["Si", 0.2494, 0.7526, 0.0872], ["Si", 0.5059, 0.9886, 0.083], ["Si", 0.7432, 0.26, 0.0839], ["Si", 0.5004, 0.5016, 0.0827], ["Si", 0.7522, 0.7517, 0.0828], ["Si", 0.1096, 0.3676, 0.0438], ["Si", 0.3797, 0.1147, 0.0423], ["Si", 0.1257, 0.8721, 0.045], ["Si", 0.3683, 0.6315, 0.0444], ["Si", 0.6226, 0.3832, 0.0353], ["Si", 0.8663, 0.1226, 0.0475], ["Si", 0.625, 0.8599, 0.0355], ["Si", 0.8861, 0.6346, 0.0408], ["Si", 0.0091, 0.2125, 0.0027], ["Si", 0.2259, 0.0132, 0.0025], ["Si", 0.0442, 0.7292, 0.9976], ["Si", 0.2263, 0.5104, 0.0092], ["Si", 0.5179, 0.2174, 0.9988], ["Si", 0.7344, 0.0217, 0.0013], ["Si", 0.4862, 0.7306, 0.991], ["Si", 0.7616, 0.5208, 0.9973], ["O", 0.78, 0.3689, 0.8919], ["Si", 0.9425, 0.5092, 0.5159], ["O", 0.1323, 0.634, 0.436], ["Si", 0.4036, 0.0189, 0.6974], ["O", 0.8938, 0.8188, 0.534], ["Si", 0.3427, 0.3424, 0.9377], ["O", 0.3368, 0.2004, 0.563], ["Si", 0.2754, 0.6364, 0.628], ["O", 0.5946, 0.2385, 0.8674], ["O", 0.8092, 0.1288, 0.896], ["O", 0.1871, 0.4775, 0.8594], ["Si", 0.9817, 0.0274, 0.7612], ["Si", 0.7273, 0.896, 0.6417], ["O", 0.7798, 0.181, 0.5702], ["Si", 0.3822, 0.3652, 0.4899], ["Si", 0.4592, 0.5676, 0.9136], ["Ho", 0.4915, 0.0879, 0.8475], ["O", 0.9545, 0.5224, 0.6551], ["O", 0.133, 0.1294, 0.0005], ["Si", 0.8084, 0.5079, 0.6464], ["O", 0.0351, 0.6572, 0.7703], ["O", 0.9616, 0.7867, 0.7019], ["Si", 0.5385, 0.2309, 0.6667], ["O", 0.9575, 0.9713, 0.4692], ["Si", 0.8742, 0.454, 0.9158], ["Si", 0.1803, 0.1979, 0.81], ["O", 0.1942, 0.8347, 0.8864], ["Si", 0.1703, 0.8982, 0.6031], ["Si", 0.2737, 0.2395, 0.6668], ["O", 0.4452, 0.3448, 0.7534], ["O", 0.3538, 0.6528, 0.8941], ["O", 0.4326, 0.9445, 0.6536], ["Si", 0.698, 0.0536, 0.5587], ["O", 0.9613, 0.3853, 0.5408], ["O", 0.3532, 0.0049, 0.5146], ["O", 0.857, 0.9601, 0.6554], ["O", 0.3845, 0.918, 0.7322], ["O", 0.8178, 0.2492, 0.4667], ["O", 0.5704, 0.6948, 0.7307], ["O", 0.2238, 0.2907, 0.9142], ["Si", 0.705, 0.6572, 0.9172], ["O", 0.2429, 0.0216, 0.5976], ["Si", 0.7365, 0.1475, 0.7889], ["O", 0.1662, 0.5516, 0.6044], ["O", 0.5861, 0.61, 0.5462], ["O", 0.8372, 0.5985, 0.9039], ["O", 0.2763, 0.8216, 0.4632], ["O", 0.1341, 0.6121, 0.9884], ["Si", 0.8488, 0.8994, 0.4954], ["Ho", 0.9334, 0.2077, 0.5214], ["O", 0.0885, 0.1024, 0.7854], ["O", 0.0301, 0.6254, 0.528], ["O", 0.8, 0.5516, 0.5228], ["O", 0.6655, 0.2454, 0.7596], ["Ho", 0.1746, 0.5724, 0.8035], ["O", 0.2983, 0.534, 0.7516], ["O", 0.1812, 0.2363, 0.6274], ["O", 0.8498, 0.0935, 0.7616], ["Si", 0.0042, 0.7438, 0.5568], ["O", 0.7583, 0.5773, 0.6046], ["O", 0.0921, 0.1554, 0.5533], ["O", 0.2966, 0.7295, 0.8177], ["O", 0.5153, 0.7896, 0.5964], ["O", 0.5577, 0.0837, 0.5485], ["O", 0.5964, 0.3459, 0.6913], ["O", 0.4342, 0.2407, 0.9576], ["O", 0.9787, 0.7031, 0.6046], ["Si", 0.4243, 0.812, 0.6348], ["O", 0.4529, 0.2297, 0.495], ["O", 0.3531, 0.4559, 0.5252], ["O", 0.6326, 0.1261, 0.9883], ["O", 0.7021, 0.6323, 0.9684], ["O", 0.0191, 0.0002, 0.9123], ["Si", 0.4248, 0.1298, 0.5309], ["O", 0.2963, 0.4281, 0.9755], ["O", 0.6258, 0.6287, 0.4374], ["O", 0.083, 0.9062, 0.6424], ["Si", 0.9821, 0.9179, 0.679], ["O", 0.4718, 0.6039, 0.9632], ["Si", 0.6924, 0.6131, 0.7314], ["O", 0.7727, 0.0137, 0.5161], ["O", 0.2113, 0.3254, 0.7809], ["O", 0.8026, 0.2302, 0.8248], ["Si", 0.1299, 0.3605, 0.8812], ["O", 0.4166, 0.7642, 0.5243], ["Si", 0.9016, 0.0787, 0.9298], ["Si", 0.3183, 0.7706, 0.8656], ["Si", 0.7398, 0.2404, 0.8703], ["Si", 0.0571, 0.6067, 0.6345], ["O", 0.8255, 0.9895, 0.9625], ["Si", 0.3034, 0.3847, 0.746], ["Si", 0.5916, 0.3582, 0.742], ["O", 0.0245, 0.0192, 0.7123], ["O", 0.6647, 0.387, 0.5673], ["Si", 0.537, 0.8818, 0.912], ["O", 0.4078, 0.2695, 0.6476], ["O", 0.0386, 0.7965, 0.9523], ["O", 0.5952, 0.5831, 0.8941], ["O", 0.2469, 0.3465, 0.7007], ["O", 0.7154, 0.9536, 0.5939], ["O", 0.9515, 0.1989, 0.9562], ["O", 0.4982, 0.9144, 0.4613], ["Si", 0.717, 0.2892, 0.6009], ["O", 0.1646, 0.6609, 0.6657], ["O", 0.4406, 0.8583, 0.8713], ["Si", 0.9392, 0.7524, 0.7516], ["O", 0.2592, 0.3175, 0.4628], ["O", 0.6662, 0.7997, 0.9101], ["O", 0.6232, 0.2029, 0.6261], ["O", 0.2806, 0.7962, 0.6123], ["O", 0.4676, 0.8367, 0.9555], ["O", 0.0951, 0.2549, 0.8477], ["O", 0.5566, 0.0228, 0.9085], ["Si", 0.1199, 0.8963, 0.9251], ["Si", 0.4687, 0.6819, 0.5632], ["O", 0.4737, 0.4335, 0.4556], ["O", 0.3826, 0.6, 0.5931], ["O", 0.4238, 0.4268, 0.9076], ["O", 0.5223, 0.1127, 0.6972], ["O", 0.2838, 0.1069, 0.6903], ["O", 0.9655, 0.4836, 0.4663], ["O", 0.1132, 0.8452, 0.5601], ["O", 0.6543, 0.4862, 0.7559], ["O", 0.7733, 0.8138, 0.4633], ["O", 0.8495, 0.4412, 0.9664], ["O", 0.3063, 0.1387, 0.8249], ["O", 0.0129, 0.4137, 0.9077], ["O", 0.1136, 0.1319, 0.44], ["O", 0.7987, 0.3612, 0.6346], ["Ho", 0.3882, 0.7235, 0.739], ["Si", 0.3861, 0.8747, 0.4929], ["O", 0.639, 0.0504, 0.806], ["Si", 0.2062, 0.1615, 0.584], ["O", 0.3912, 0.6937, 0.6649], ["O", 0.2266, 0.9546, 0.9556], ["O", 0.9576, 0.8847, 0.7758], ["Si", 0.7027, 0.5311, 0.5603], ["O", 0.8024, 0.6902, 0.7533], ["O", 0.6323, 0.1112, 0.436], ["O", 0.737, 0.565, 0.6852]]}, "definitions": "The barrier for holes is the channel's valence edge less the insulator's, and that for electrons is the insulator's conduction edge less the channel's. By our own rule, the glass's valence edge passes over one filled level for every 20 anions, which in oxides usually puts it 0.2 to 0.7 eV under the highest, and with nitrogen can put it further. Its conduction edge passes over up to as many empty levels that are spread over fewer than ten atoms.", "run_times": ["r²SCAN and HSE06 on the channel's crystal in our DFT code (8 atoms): 26 s on 16 vCPUs (Intel Xeon).", "melt, quench and vibrations of the glass with PET-MAD, 6 runs (115 atoms): 1,109 to 2,383 s each on 4 vCPUs (AMD EPYC, Intel Xeon).", "r²SCAN relaxation of the glass in our DFT code, 6 runs (115 atoms): 134 to 605 s each on 16 vCPUs (AMD EPYC, Intel Xeon).", "levels of the glass in our DFT code, once with HSE06 and twice with dielectric-dependent PBE0, 6 runs (115 atoms): 195 to 886 s each on 16 vCPUs (AMD EPYC, Intel Xeon).", "melt and quench of the insulator on the channel with PET-MAD, 10 runs (228 atoms): 553 to 1,497 s each on 16 vCPUs (AMD EPYC, Intel Xeon).", "r²SCAN relaxation of the stack in our DFT code, 10 runs (228 atoms): 93 to 312 s each on 16 vCPUs (AMD EPYC, Intel Xeon)."]}